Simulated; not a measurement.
{"formula": "Sr2PdAgP2", "space_group": "P-6m2", "property": "Bader charges", "method": {"name": "r²SCAN, with Bader's analysis of the density", "program": "our DFT code", "known_error": "In our tests on over 100 crystals, our DFT code's and VASP's mean charges of an element differed by 0.01 e in the median, and by about 0.3 e at most, in perchlorates, where our DFT code's match a calculation with all the electrons."}, "notes": ["Sites are numbered by element in the order of the structure's list, and are given only where an element's atoms differ by 0.05 e or more.", "A Bader charge is not an oxidation state: in a salt it's usually smaller, and in an alloy it also counts how the atoms share the space.", "Our own script averages the atoms' charges, and gives any maximum of the density on a bond between two like atoms of a non-metal or metalloid to those atoms.", "Electrons between the atoms, as in an electride, count as an atom's unless the density has a maximum there."], "structure": {"cell": {"a": 4.255, "c": 8.682}, "sites": [["Sr", "2g", 0, 0, 0.2427], ["Pd", "1c", "1/3", "2/3", 0], ["Ag", "1f", "2/3", "1/3", 0.5], ["P", "1d", "1/3", "2/3", 0.5], ["P", "1e", "2/3", "1/3", 0]], "relaxed_in": "r²SCAN", "starting_structure": "a calculated one from the Open Quantum Materials Database"}, "values": {"mean_charges_e": {"Sr": 1.45, "Pd": -0.54, "Ag": -0.22, "P": -1.07}, "charges_of_unlike_sites_e": {"P1": -1.11, "P2": -1.03}, "mean_basin_volumes_Å3": {"Sr": 18.6, "Pd": 23.4, "Ag": 22.7, "P": 26.4}}, "ground_state": {"method": "r²SCAN", "program": "our DFT code", "energy_above_hull_meV_per_atom": 8, "magnetic_order": "none"}, "run_times": {"this_property": ["Our DFT code, r²SCAN single point with Bader charges (6 atoms, 864 k-points): 14 s on 4 vCPUs (AMD EPYC)."]}}